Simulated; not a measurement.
{"formula": "BiSbTe2S", "space_group": "R3m", "property": "Seebeck coefficient against doping and temperature", "of": {"carriers": "holes"}, "method": {"name": "Boltzmann equation at a constant relaxation time, on HSE06's bands with spin–orbit coupling, as our own script fitted them to its levels and r²SCAN's", "program": "The DFT code and BoltzTraP2 26.3.1", "known_error": "In our tests on five undoped semimetals at 300 K, it had the wrong sign in two, and missed the measured coefficients by 8 to 79 μV/K, while it gave another, Fe₂VAl, a false gap of about 1 eV. In later tests with the DFT code on ScAs and WSi₂, whose bands overlap by over 1 eV, it had the right signs, and missed their small coefficients by up to 7 μV/K. In our tests on 16 doped crystals with gaps under 1 eV in r²SCAN, it missed 66 measured coefficients by 20 μV/K in the median, and nine in ten by under 70."}, "notes": ["BoltzTraP2 interpolated the bands from 242 k-points that symmetry leaves distinct, and misses further points near the edges by about 7 meV.", "The undoped values hang on the gap, and the coefficient above all on the assumption that electrons and holes have the same relaxation time.", "Each mass is that of one parabolic band with as many holes and the same conductivity or Seebeck coefficient. Those are of the holes alone, and count the undoped crystal's own among them.", "The values without an axis are for grains of all orientations side by side.", "While one sign of carrier conducts, the coefficient depends on how the relaxation time changes with energy, and not on its length. The second set of values has scattering in proportion to the density of states, which in doped crystals missed measurements by more, nearly always falling short, and sometimes had the wrong sign.", "Doping only moves the Fermi level in the static crystal's bands, which is crude at 10²¹ per cm³. Phonon drag and polarons are left out, and whether the crystal can be so doped or so heated isn't calculated.", "The remaining notes are on the crystal's structure and ground state.", "The ground state's two gaps alone don't show whether spin–orbit coupling has inverted the bands.", "Without spin–orbit coupling, the gap in r²SCAN+rVV10 of a compound of Pb, Bi or Po can be far wider than the real one, as it is in PbTe and Bi₂Te₃.", "With spin–orbit coupling a gap in r²SCAN+rVV10 is usually too narrow, unless the bands are inverted, so it needn't be nearer the real one than the gap without."], "caution": "Some of these results are doubtful; see the notes after them.", "values": {"net_doping_per_cm3": [1e+18, 1e+19, 1e+20, 1e+21], "seebeck_coefficient_microvolt_per_K": {"300 K": [137, 107, 102, 40], "600 K": [23, 222, 183, 81], "900 K": [-12, 133, 238, 116]}, "seebeck_coefficient_with_scattering_by_density_of_states_microvolt_per_K": {"300 K": [52, -19, -5, 5], "600 K": [-44, -6, -15, 10], "900 K": [-52, -47, -22, 7]}, "seebeck_coefficient_by_axis_microvolt_per_K": {"a": {"300 K": [138, 109, 100, 41], "600 K": [-5, 218, 180, 80], "900 K": [-45, 101, 234, 115]}, "c": {"300 K": [134, 101, 108, 40], "600 K": [153, 235, 192, 82], "900 K": [203, 279, 251, 119]}}, "conductivity_over_relaxation_time_1e18_per_ohm_m_s": {"300 K": [0.26, 1.4, 8.8, 60], "600 K": [0.59, 1.2, 8.1, 56], "900 K": [1.6, 1.7, 7.1, 50]}, "conductivity_over_relaxation_time_by_axis_1e18_per_ohm_m_s": {"a": {"300 K": [0.29, 1.6, 10, 67], "600 K": [0.73, 1.4, 9.3, 62], "900 K": [2.1, 2.1, 8.1, 57]}, "c": {"300 K": [0.21, 0.94, 5.6, 46], "600 K": [0.31, 0.81, 5.5, 42], "900 K": [0.64, 0.91, 5.0, 38]}}, "undoped_seebeck_coefficient_microvolt_per_K": {"300 K": -33, "600 K": -40, "900 K": -29}, "undoped_seebeck_coefficient_with_scattering_by_density_of_states_microvolt_per_K": {"300 K": -42, "600 K": -53, "900 K": -52}, "undoped_seebeck_coefficient_by_axis_microvolt_per_K": {"a": {"300 K": -53, "600 K": -67, "900 K": -60}, "c": {"300 K": 38, "600 K": 107, "900 K": 189}}, "undoped_conductivity_over_relaxation_time_1e18_per_ohm_m_s": {"300 K": 0.15, "600 K": 0.61, "900 K": 1.6}, "undoped_conductivity_over_relaxation_time_by_axis_1e18_per_ohm_m_s": {"a": {"300 K": 0.18, "600 K": 0.77, "900 K": 2.2}, "c": {"300 K": 0.1, "600 K": 0.28, "900 K": 0.62}}, "undoped_carriers_of_each_sign_per_cm3": {"300 K": 2.3e+17, "600 K": 1.6e+18, "900 K": 6.4e+18}, "fermi_level_below_the_valence_band_top_eV": {"300 K": [0.02, 0.12, 0.26, 0.46], "600 K": [-0.03, 0.06, 0.22, 0.44], "900 K": [-0.07, -0.02, 0.16, 0.41]}, "conductivity_mass_in_electron_masses": {"300 K": [0.12, 0.21, 0.32, 0.47], "600 K": [0.22, 0.26, 0.35, 0.51], "900 K": [0.34, 0.35, 0.4, 0.56]}, "seebeck_mass_in_electron_masses": {"300 K": [0.076, 0.18, 0.79, 1.4], "600 K": [0.25, 0.36, 0.89, 1.4], "900 K": [0.66, 0.7, 1.0, 1.4]}, "highest_power_factor_over_relaxation_time_1e10_W_per_m_K2_s": {"300 K": 15, "600 K": 41, "900 K": 69}, "doping_at_that_power_factor_per_cm3": {"300 K": 3e+20, "600 K": 4e+20, "900 K": 7e+20}, "seebeck_coefficient_at_that_power_factor_microvolt_per_K": {"300 K": 77, "600 K": 118, "900 K": 136}, "with_a_coefficient_of_at_least_100_microvolt_per_K": {"highest_power_factor_over_relaxation_time_1e10_W_per_m_K2_s": {"300 K": 10}, "doping_at_that_power_factor_per_cm3": {"300 K": 1e+20}, "seebeck_coefficient_at_that_power_factor_microvolt_per_K": {"300 K": 100}}, "gap_of_these_bands_eV": 0.05}, "structure": {"cell": {"a": 4.206, "c": 30.29}, "sites": [["Bi", "3a", 0, 0, 0], ["Sb", "3a", 0, 0, 0.2211], ["Te", "3a", 0, 0, 0.3928], ["Te", "3a", 0, 0, 0.8311], ["S", "3a", 0, 0, 0.6092]], "relaxed_in": "r²SCAN+rVV10", "starting_structure": "a calculated one, made by putting other elements into a structure from the Materials Project or the Crystallography Open Database and relaxing it with the learned potential PET-OMat"}, "ground_state": {"method": "r²SCAN+rVV10", "program": "dft", "energy_above_hull_meV_per_atom": 5, "magnetic_order": "none"}, "notes_on_the_results": {"notes": ["The bands are r²SCAN's, corrected by a fit to HSE06's own levels at 42 k-points. Near the edges the fit misses a point that is left out of it by about 4 meV, on average.", "The bands have a gap of 0.05 eV, against a gap of 0.08 eV in r²SCAN with spin–orbit coupling. A narrow gap or an overlap can change much with the method, and these results with it.", "Within 0.3 eV of their top, the valence bands have maxima at a point near k = (0.01, 0.01, 0) (one valley, in one spin–orbit branch). Here k is in the reciprocal axes of the conventional cell. Valleys with a barrier of under 15 meV between them count as one. Where the coupling parts the spins, a valley that is named for a point may lie beside it.", "The undoped crystal's own electrons and holes change the coefficient by 10 μV/K or more up to 10¹⁸ per cm³ at 300 K, up to 10¹⁹ at 600 K and up to 10¹⁹ at 900 K, and the second set's often at heavier doping and lower temperature too. Those values, of which some even have their sign reversed, hang on the gap, and on giving electrons and holes the same relaxation time.", "The highest power factor is sought among the dopings of 10¹⁷ to 10²¹ per cm³ that give the coefficient the carriers' own sign, and leave the Fermi level within 0.5 eV of the gap. At 300 K its coefficient is under 100 μV/K in size, so the carriers' own conduction of heat would leave a poor thermoelectric.", "The remaining notes are on the crystal's structure and ground state.", "The crystal's relaxation moved far from the starting structure."]}, "run_times": {"this_property": ["r²SCAN single point, 2 runs (5 atoms): 8 s (100 k-points) and 14 s (338 k-points) on 4 vCPUs (AMD EPYC).", "r²SCAN single point with band energies, 2 runs (5 atoms, 169 k-points): 10 s (bands at 3 k-points) and 16 s (bands at 88 k-points) on 4 vCPUs (AMD EPYC).", "r²SCAN+SOC single point with band energies, 4 runs (5 atoms, 121 k-points): from 10 s (bands at 42 k-points) to 27 s (bands at 146 k-points) on 16 vCPUs (AMD EPYC), summing to 63 s.", "r²SCAN+SOC single point with band energies, 2 runs (5 atoms, 121 k-points): 14 s (bands at 6 k-points) and 19 s (bands at 8 k-points) on 4 vCPUs (AMD EPYC).", "Gaussian-process model of a hybrid's correction to the bands, 3 runs: 1 s each on 4 vCPUs (Intel Xeon), summing to 3 s.", "HSE06+SOC single point with band energies, 2 runs (5 atoms, 49 k-points, light settings): 1.8 min (bands at 15 k-points) and 2.1 min (bands at 19 k-points) on 16 vCPUs (AMD EPYC).", "BoltzTraP2, band interpolation and Boltzmann transport (5 atoms, 10 bands, 242 irreducible k-points): 15 s on 4 vCPUs (Intel Xeon).", "BoltzTraP2, band interpolation and search for valleys (5 atoms, 10 bands, 242 irreducible k-points): 16 s on 4 vCPUs (Intel Xeon).", "Together these used 86 vCPU-minutes."]}}